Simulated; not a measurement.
{"formula": "SrMoO4", "space_group": "I4_1/a", "property": "barrier to an ion's migration", "of": {"ion": "Sr", "charge": 2, "mechanism": "vacancy", "path": "the easiest"}, "method": {"name": "HSE06 in a supercell, on paths from nudged elastic bands in the learned potential PET-MAD", "program": "The DFT code, with UPET 0.3.1 and ASE 3.30 for the paths", "known_error": "In our tests on 21 barriers of charged defects in insulators, nearly all of them vacancies, HSE06 missed the measured one by 0.16 eV on average and was too low in 17, where r²SCAN missed by 0.13 eV."}, "notes": ["The barrier is the least energy, above the lowest form of one isolated vacancy, at which the hops that were found join into an endless path. The energy to make the vacancy, its binding to other defects, and zero-point motion are left out.", "The supercell has 96 atoms and repeats every 10.8 Å, with the crystal's lattice held. The vacancy is made by removing Sr²⁺, against a uniform background charge, so no polaron goes with it. The lattice is r²SCAN's, and HSE06's own could give another barrier. The potential has no notion of charge, so its own energies may be those of another charge.", "The potential's own values and the size corrections come from structures that the learned potential PET-MAD relaxed and DFT didn't. The potential was trained on r²SCAN, and has no notion of charge.", "Each energy has its own size correction, for the strain between the defect and its periodic copies, which the potential finds in a cell of 192 atoms. By a sum over point charges, the charge's interaction with its copies makes the barrier too high by about 0.6 eV divided by the static permittivity, which wasn't calculated.", "HSE06 samples the supercell's whole zone with one special k-point.", "Fixed settings of the search for hops, unless a run says otherwise: BFGS relaxes the defect's forms to 0.015 eV/Å or for 150 steps, whichever comes first. A band starts with 5 to 9 images between its ends, and has springs of 1 eV/Å² and the improved tangent. FIRE moves it to 0.3 eV/Å or for 25 steps, and then, with its top image climbing and looser limits for the others, to 0.04 eV/Å or for 80 steps. A band that passes a resting place is split there. A top image that hasn't settled is then moved on its own, by BFGS. A hop is given up if its ends relax to other places, if over 0.12 eV/Å is left on its top image, or if an atom jumps over 2.2 Å between images. In a larger cell BFGS relaxes each form and saddle to 0.01 eV/Å or for 110 steps, with a saddle kept from moving along its band. Any band still running 120 minutes into the search is stopped, and so is any relaxation at 180 minutes.", "Fixed settings of DFT's correction of a hop: it takes up to 10 quasi-Newton steps, which start from the potential's force constants and move no atom over 0.2 Å. They end once the next is predicted to change the energy by under 0.02 eV, or 0.06 after the last that is allowed, and that change is added. A saddle whose first forces reach 0.15 eV/Å (rms) is also tested by a step off it, if any step is left. HSE06 takes its own such steps after the semilocal functional's, from that one's geometry and force constants wherever it has settled the cell.", "The remaining notes are on the crystal's structure and ground state.", "In a wide-gap oxide of Ti, V, Nb, Ta, Mo or W, the gap in r²SCAN is typically 0 to 15% below the measured edge of absorption, by our tests."], "caution": "Some of these results are doubtful; see the notes after them.", "structure": {"origin_choice": 2, "cell": {"a": 5.411, "c": 11.984}, "sites": [["Sr", "4a", 0, 0.25, 0.125], ["Mo", "4b", 0, 0.25, 0.625], ["O", "16f", 0.1379, 0.0137, 0.7065]], "relaxed_in": "r²SCAN", "starting_structure": "a measured one from the Crystallography Open Database"}, "values": {"barrier_eV": 1.73, "path_crosses_the_crystal": "in all three directions", "hops_calculated_in_DFT": [{"between": "two Sr sites", "length_Å": 4.04, "direction": "along ⟨201⟩", "saddle_above_the_lowest_form_eV": 1.73}], "neighbours_of_the_moving_ion": {"at_the_limiting_saddle": "4 O at 2.25 to 2.52 Å", "nearest_other_atom_there": "O at 3.17 Å", "nearest_O_there_had_they_not_moved": "1.62 to 2.61 Å", "nearest_O_when_it_is_on_its_lattice_site": "8 at 2.58 to 2.61 Å"}, "size_correction_in_the_barrier_eV": -0.1, "by_the_learned_potential_alone": {"barrier_eV": 1.76, "energies_along_the_limiting_hop_without_size_correction_eV": [0.0, 0.31, 0.91, 1.53, 1.85, 1.44, 0.83, 0.3, 0.01], "limiting_hop_bows_by_Å": 0.2}}, "ground_state": {"method": "r²SCAN", "program": "dft", "energy_above_hull_meV_per_atom": 0, "magnetic_order": "none"}, "notes_on_the_results": {"notes": ["For comparison, r²SCAN by the DFT code puts the limiting saddle 1.86 eV above the same form of the vacancy, with the same correction for the cell's size, where HSE06 has 1.73. The semilocal functional's forces were already small for the vacancy, which it left as the potential had relaxed it.", "On the vacancy as the potential had relaxed it, HSE06 found forces of 0.56 eV/Å (rms), and took 1 step, which moved atoms by up to 0.06 Å. On the saddle as r²SCAN had relaxed it, HSE06 found forces of 0.56 eV/Å (rms), and took 1 step, which moved atoms by up to 0.07 Å.", "In the supercell the potential has 1.85 eV for the saddle that limits its own easiest path, and on the same structures, with no atom moved, a second potential, PET-OMat, has 1.83 eV.", "The search follows a limited number of forms and hops, and can miss a lower path. Of 2 candidate hops, 1 was followed to a saddle.", "The remaining notes are on the crystal's structure and ground state.", "Learned potentials relaxed some other structures of this formula and put them higher, and DFT didn't calculate them, so one may still be lower."]}, "run_times": {"this_property": ["HSE06 single point, 6 runs: from 6 s (12 atoms, 16 k-points) to 1.7 min (95 atoms, 1 k-point, charged cell) on 16 vCPUs (AMD EPYC), summing to 7.0 min.", "r²SCAN single point, 4 runs: from 5 s (12 atoms, 16 k-points) to 38 s (95 atoms, 1 k-point, charged cell) on 4 vCPUs (AMD EPYC), summing to 1.9 min.", "The learned potential PET-MAD, relaxations and nudged elastic bands for a vacancy's hops (95 atoms, at least 1 path, minima and saddles relaxed again with 191 atoms): 2.4 min on 16 vCPUs (Intel Xeon).", "The learned potential PET-MAD, finite-difference Hessian to precondition DFT's steps, 2 runs (95 atoms): 74 to 89 s each on 4 vCPUs (Intel Xeon).", "Together these used 2.8 vCPU-hours."]}}